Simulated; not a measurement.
{"kind": "the pinning of a ferroelectric domain wall by a point defect", "material": "Hf₀.₅Zr₀.₅O₂ (ordered, in planes that alternate along c)", "phase": "the polar orthorhombic phase (Pca2₁), with its long axis a, its polar and spacer layers of oxygen stacked along b, and its polar axis c. Its non-polar parent is taken as the cubic fluorite", "condition": "on its own relaxed lattice", "wall": "180° wall on (110), with the tetragonal pattern reversed and the polar layers in register", "domains": "B is A under the operation (a,b,−c) about a cation's site of the cubic fluorite. The tetragonal pattern is the oxygen columns' alternating shift along a.", "route": "As the wall moves, the threefold oxygens pass through the cations' plane, into the next tetrahedron along c.", "defect": "Al in place of Hf, with a charge of −1", "site": "at (0, 0, 0) of the non-polar parent's cell", "method": "Plane-wave PAW DFT at 0 K, with no applied field and no zero-point energy, in our DFT code, whose builds are named with the runs below. The main method is r²SCAN+rVV10, on whose forces the structures were relaxed. The periodic cell has 216 sites and two walls, and is 33 Å long. Its vectors are held at the clean cell's, midway through a step. The defect repeats every 8.9 Å along the wall, one to 74 Å², and every energy is for that area. A uniform background balances its charge, with no correction. Its images make a charged sheet, whose field can attract a wall that is more polarisable than a domain. One wall was put at 4 places, 3.6 Å apart. At each, the defect began on its own site, wherever the switching had carried that, and its diffusion wasn't searched. Deep in a domain the defect lies 10.0 Å or more from either wall. Each time DFT relaxed it, the learned potential PET-MAD then relaxed 11 shaken copies, and DFT tried the lowest other forms that it found, and those from the wall's other places, if any. PET-MAD also relaxed up to 8 starts each time with one nearby oxygen moved by about 1 Å. DFT tried up to three low forms from those, and any like forms from the other places, short of a hop, which lowered none of the structures. A wall's stated distance leaves out any slide or lean of under a fifth of a step. At its lowest place, the host's moves and any empty site count from a clean cell whose wall lies only about there, which can shift them by 0.1 Å or more. A climbing elastic band joins each place to the next. It began on the clean wall's path, and on another too where PET-MAD found a lower one from other orders of the moving rows. The values in r²SCAN, PBEsol, LDA and HSE06 are single points on the main method's structures, stretched to each one's own lattice, which tend to agree better than separate relaxations would. Our DFT code's energies are on a shifted 2×2×1 k-mesh, at a cutoff of 540 eV (510 in HSE06). Its search for lower electronic states was on for each of those points, which were closed shells, without spin.", "numerical_checks": "For 55 cases in AlN, GaN and ZnO, a cell of 1.5 or 2 times the area, with longer columns, changed 54 bindings by 0.012 eV on average (7% of their mean size, and 0.15 eV at most, though some under 0.04 eV rose by half or more), and one by 0.22 eV, or 46% (GaN's N vacancy with a charge of +3, which took another form in the wider cell). But the barrier through the defect, less the clean wall's, fell in 46 of the 47 that have one, on average by about 100% of its mean size, and in nine enough to change its sign. For three defects in PbTiO₃, at 2.25 times the area, those two changes were 27% and 87%. For six at HfO₂'s Pbca wall, at twice the area, they were 7% and 104%, and for a charged vacancy the second changed sign. At another of HfO₂'s (010) walls three bindings fell by 8 to 38%, most for a charged vacancy that had held the wall partway through a step. So barriers, and such bindings, hold only for the cell that is named. Other walls of fluorites, and the niobates, hadn't been compared so. In 16 cases VASP's bindings on the same structures differed by 4% on average. Three times as many shaken copies changed none of 15 defects in AlN, HfO₂ and PbTiO₃ by over 1 meV, but shakes can miss a lower form altogether. Only fluorites can have had such starts, and the method says if they did. ", "series": ["The 180° wall on (110), with the tetragonal pattern reversed and the polar layers in register, moving so that the threefold oxygens pass through the cations' plane, into the next tetrahedron along c, in Hf₀.₅Zr₀.₅O₂ (ordered, in planes that alternate along c), on its own relaxed lattice, with a defect at (0, 0, 0) of the non-polar parent's cell, in a supercell of 216 sites, changing the defect", "The 180° wall on (110), with the tetragonal pattern reversed and the polar layers in register, moving so that the threefold oxygens pass through the cations' plane, into the next tetrahedron along c, with Al in place of a cation, with a charge of −1, at (0, 0, 0) of the non-polar parent's cell, in a supercell of 216 sites, changing the crystal"], "lab_check": "No measured wall energy, barrier or binding energy was found for HfO₂ or ZrO₂, so these values are unchecked. Of the first twelve 180° walls calculated in Hf₀.₅Zr₀.₅O₂, the main method's lowest is the one that is locally Pbca, which is the one that has been imaged (PMC8814215). That is a weak test, since earlier calculations agree. A preprint's line scans find more La at two of HfO₂'s walls than in the domains (arXiv:2603.15041), and our mark, set beforehand, was that La paired with a vacancy binds by over 0.05 eV at more than half of the walls. It does so at four of the six that were calculated, one of them by only 0.07 eV, and the other two give no binding, since the vacancy hops. That too is weak, as it tests only a sign, and our rule for telling a hop was settled after those runs.", "doubts": ["Some of these results are doubtful; see the notes after them."], "frame": "The wall lies in the xy plane, with the domain A above it and B below, and a step moves it upwards, so that B grows. From the non-polar parent, A's cations are shifted against its anions towards +x, and B's towards −x, and at a 90° wall both towards +z as well. A row is a line of atoms along x.", "meanings": "The binding energy is how far the lowest of the wall's places lies below the defect deep in the domain that it prefers. It's about zero or negative for a defect that repels the wall. The highest climb is the largest rise from any place to a later one as the wall passes, where steps beyond those calculated are taken to have the clean barrier.", "binding_energy_eV": {"r²SCAN+rVV10": 0.085, "r²SCAN": 0.085, "PBEsol": 0.064, "LDA": 0.072, "HSE06": 0.098}, "energy_deep_in_B_less_that_deep_in_A_eV": {"r²SCAN+rVV10": 0.0, "r²SCAN": 0.0, "PBEsol": 0.0, "LDA": 0.0, "HSE06": 0.0}, "clean_wall's_barrier_eV": {"r²SCAN+rVV10": 0.245, "r²SCAN": 0.262, "PBEsol": 0.256, "LDA": 0.257, "HSE06": 0.283}, "barrier_of_the_step_through_the_defect_upwards_and_downwards_eV": {"r²SCAN+rVV10": [0.405, 0.237], "r²SCAN": [0.458, 0.284], "PBEsol": [0.359, 0.219], "LDA": [0.331, 0.198], "HSE06": [0.502, 0.326]}, "highest_climb_to_pass_the_defect_upwards_and_downwards_eV": {"r²SCAN+rVV10": [0.405, 0.403], "r²SCAN": [0.458, 0.437], "PBEsol": [0.359, 0.41], "LDA": [0.352, 0.41], "HSE06": [0.502, 0.483]}, "agreement": "The methods agree on the sign of the defect's binding energy to the wall, and span 35% of the largest value. The methods agree on the sign of the barrier of the step through the defect, as the mean of its two directions, less the clean wall's, and span 94% of the largest value. The methods agree on the sign of the highest climb to pass the defect, in the harder direction, less the clean wall's barrier, and span 29% of the largest value.", "as_the_wall_passes": {"states": ["defect deep in A", "wall 6.4 Å below the defect", "top of band 1", "wall 2.8 Å below the defect", "top of band 2", "wall 0.9 Å above the defect", "top of band 3", "wall 4.5 Å above the defect", "defect deep in B"], "energies_eV": {"r²SCAN+rVV10": [0.0, 0.054, 0.318, -0.085, 0.321, 0.084, 0.295, 0.035, 0.0], "r²SCAN": [0.0, 0.06, 0.352, -0.085, 0.373, 0.089, 0.318, 0.045, 0.0], "PBEsol": [0.0, 0.05, 0.346, -0.064, 0.295, 0.076, 0.291, 0.027, 0.0], "LDA": [0.0, 0.045, 0.339, -0.072, 0.26, 0.062, 0.28, 0.018, 0.0], "HSE06": [0.0, 0.064, 0.384, -0.099, 0.403, 0.077, 0.337, 0.044, 0.0]}}, "in_r²SCAN+rVV10": {"clean_wall_energy_mJ_per_m2": 163, "single_domain": {"lattice_Å": {"a": 5.251, "b": 5.039, "c": 5.063}, "change_of_polarisation_as_the_wall_passes_by_Berry_phases_µC_per_cm2": 134.4}, "deep_in_A": {"Al in place of Hf": {"distances_to_the_nearest_counter_ions_Å": [1.89, 1.91, 1.96, 2.01, 2.08, 2.1, 2.77, 3.29], "Bader_charge": 2.6}, "furthest_move_of_a_host_atom": "O, by 0.28 Å"}, "deep_in_B": {"Al in place of Hf": {"distances_to_the_nearest_counter_ions_Å": [1.89, 1.91, 1.96, 2.01, 2.08, 2.1, 2.77, 3.29], "Bader_charge": 2.6}, "furthest_move_of_a_host_atom": "O, by 0.28 Å"}, "at_the_lowest_of_the_wall's_places": {"Al in place of Hf": {"distances_to_the_nearest_counter_ions_Å": [1.85, 1.85, 1.92, 1.96, 2.0, 2.63, 2.81, 3.38], "Bader_charge": 2.59}, "furthest_move_of_a_host_atom": "O, by 0.22 Å"}}, "from_the_last_filled_level_to_the_first_empty_one_on_the_k-mesh_deep_in_A_deep_in_B_and_at_the_lowest_place_eV": {"about": "The charged sheet bends the bands across this cell, which can narrow these by 1 eV or more, and in a squat cell its images can widen them. So they're neither the crystal's gap nor a lone defect's level.", "r²SCAN+rVV10": [4.26, 4.28, 4.28], "HSE06": [5.35, 5.36, 5.36], "with_the_walls_and_no_defect": {"r²SCAN+rVV10": 4.6, "HSE06": 5.71}}, "structure_in_r²SCAN+rVV10": {"about": "The atoms within 3.9 Å of the defect at the lowest of the wall's places, in Å from it.", "atoms": ["Al 0.000 0.000 0.000", "O -1.661 0.752 -0.299", "O 0.751 0.257 -1.671", "O 0.928 1.591 0.554", "O -0.736 -1.806 -0.191", "O -0.821 -0.225 1.809", "O 1.705 -0.429 1.957", "O 1.785 -2.152 -0.326", "Zr -2.174 1.456 1.666", "Zr -2.073 -2.053 1.485", "O -1.865 -0.548 -2.771", "Zr -2.281 1.393 -2.109", "Hf 0.405 3.519 -0.007", "Hf 0.394 0.048 3.524", "Zr 2.847 1.386 1.620", "Hf 0.173 -0.275 -3.568", "O 3.536 0.716 -0.267", "O -0.001 -2.172 -2.918", "O -1.442 3.195 0.989", "O -0.898 3.055 -1.776", "Zr 2.751 1.348 -2.004", "Zr -2.038 -2.403 -1.942", "Hf 0.400 -3.706 -0.052", "Zr 2.879 -2.045 1.486", "O 1.049 -3.182 1.880", "O -3.335 -1.963 -0.331", "O 1.616 3.114 -1.678", "O -3.395 -0.430 1.850"]}, "notes_on_the_results": {"doubts": ["The clean barrier in this cell is 20% above that of the same wall in its narrowest cell, for equal areas."]}, "run_times": ["r²SCAN+rVV10 relaxation of the unit cell in our DFT code, with starts or steps proposed by the learned potential PET-MAD, and its Berry phases (12 atoms): 55 s on 8 vCPUs (AMD EPYC).", "r²SCAN+rVV10 relaxations and elastic bands of a clean wall in our DFT code, with starts or steps proposed by the learned potential PET-MAD and a rough term for long-range fields (108 atoms): 1,569 s on 16 vCPUs (AMD EPYC).", "r²SCAN+rVV10 single points in our DFT code, with a search for lower electronic states, 3 runs (108 to 216 atoms): 423 to 2,508 s each on 16 vCPUs (AMD EPYC, Intel Xeon).", "r²SCAN+rVV10 relaxations and elastic bands of the clean wall in the defect's cell, in our DFT code, with starts or steps proposed by the learned potential PET-MAD (216 atoms): 3,221 s on 32 vCPUs (AMD EPYC).", "r²SCAN+rVV10 relaxations of the defect with the wall at one place, in our DFT code, with starts or steps proposed by the learned potential PET-MAD, 6 runs (216 atoms): 270 to 1,291 s each on 16 vCPUs (AMD EPYC, Intel Xeon).", "r²SCAN+rVV10 relaxations in our DFT code, where the defect's forms at the wall's places differed, from each other's (216 atoms): 1,070 s on 16 vCPUs (AMD EPYC).", "a search by the learned potential PET-MAD for forms of the defect with one anion moved far, and r²SCAN+rVV10 relaxations in our DFT code of any low ones, 6 runs: 89 to 283 s each on 16 vCPUs (AMD EPYC, Intel Xeon).", "r²SCAN+rVV10 elastic bands of one step of the wall, in our DFT code, with starts or steps proposed by the learned potential PET-MAD, 3 runs (216 atoms): 2,435 to 6,424 s each on 16 vCPUs (AMD EPYC).", "r²SCAN relaxation of the unit cell in our DFT code, with starts or steps proposed by the learned potential PET-MAD, and its Berry phases (12 atoms): 61 s on 8 vCPUs (AMD EPYC).", "r²SCAN single points in our DFT code, with a search for lower electronic states, 2 runs (216 atoms): 948 to 2,512 s each on 16 vCPUs (AMD EPYC, Intel Xeon).", "PBEsol relaxation of the unit cell in our DFT code, with starts or steps proposed by the learned potential PET-MAD, and its Berry phases (12 atoms): 62 s on 8 vCPUs (AMD EPYC).", "PBEsol single points in our DFT code, with a search for lower electronic states, 2 runs (216 atoms): 627 to 657 s each on 16 vCPUs (AMD EPYC, Intel Xeon).", "LDA relaxation of the unit cell in our DFT code, with starts or steps proposed by the learned potential PET-MAD, and its Berry phases (12 atoms): 55 s on 8 vCPUs (AMD EPYC).", "LDA single points in our DFT code, with a search for lower electronic states, 2 runs (216 atoms): 319 to 771 s each on 16 vCPUs (Intel Xeon).", "HSE06 relaxation of the unit cell in our DFT code, with starts or steps proposed by the learned potential PET-MAD (12 atoms): 60 s on 8 vCPUs (AMD EPYC).", "HSE06 single points in our DFT code, with a search for lower electronic states (216 atoms): 140 s on one H100.", "HSE06 single points in our DFT code, with a search for lower electronic states (216 atoms): 8,349 s on 32 vCPUs (AMD EPYC)."]}